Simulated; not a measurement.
{"formula": "Ba2YbTaO6", "space_group": "Fm-3m", "property": "refractive index and optical absorption", "method": {"name": "r²SCAN by independent particles, moved to HSE06's gap, without excitons, local fields, phonons or spin–orbit coupling", "program": "dft", "known_error": "We have no test on compounds of ytterbium, and in our tests on 54 other crystals with direct gaps over 1.2 eV, it missed the refractive index measured below the gap by 3% on average."}, "notes": ["Spin–orbit coupling, which is left out, splits a partly filled f shell, and may change the gap and this spectrum markedly.", "The onsets share the error of HSE06's gap. We have no test on such magnets, and in our tests on 44 magnetic insulators of 3d metals HSE06 missed the measured gap by 0.7 eV on average.", "Coordinates of k are in the reciprocal axes of the conventional cell.", "The remaining notes are on the crystal's structure and ground state.", "r²SCAN binds trivalent Yb too weakly, by about 0.6 eV for each Yb atom beyond its usual error, and divalent YbCl₂ by 0.4, in our tests against measurement. It also puts Yb's filled 4f levels too high, which narrows the gap of a compound of divalent Yb or closes it.", "Beside the open 4f shell of trivalent Ce, Eu or Yb, the gap in r²SCAN usually opens at the 4f levels, and was 4 to 8 times too narrow in our tests on five oxides.", "With spin–orbit coupling a gap in r²SCAN is usually too narrow, so it needn't be nearer the real one than the gap without.", "r²SCAN can choose the wrong magnetic order, or give one to a crystal that really has none."], "caution": "Some of these results are doubtful; see the notes after them.", "structure": {"cell": {"a": 8.399}, "sites": [["Ba", "8c", 0.25, 0.25, 0.25], ["Yb", "4a", 0, 0, 0], ["Ta", "4b", 0.5, 0.5, 0.5], ["O", "24e", 0.2626, 0, 0]], "relaxed_in": "r²SCAN", "starting_structure": "a measured one from the Crystallography Open Database"}, "values": {"refractive_index_at_long_wavelengths": 1.87, "electronic_permittivity": 3.5, "refractive_index_at_589_nm": 1.89, "abbe_number": 66, "onset_of_direct_absorption_at_1_per_μm_eV": 5.02, "onset_above_band_gap_eV": 0.11, "onset_of_direct_absorption_at_10_per_μm_eV": 5.1, "direct_absorption_at_589_nm_per_μm": 0, "efficiency_of_an_ideal_solar_cell_0.5_μm_thick_by_direct_absorption_percent": 0.0}, "ground_state": {"method": "r²SCAN", "program": "dft", "energy_above_hull_meV_per_atom": 0, "magnetic_order": "ferromagnetic", "kind_of_order_is_decided_in_this_method": false}, "notes_on_the_results": {"notes": ["The shift to HSE06's gap, of 3.97 eV, is probably set by d or f levels. It would then be false for the other transitions, and this spectrum far from the real one.", "Every transition is moved up by 3.97 eV, which makes the least direct gap 5.02 eV, as in HSE06. The band gap in HSE06 is 4.91 eV, and without phonons nothing is absorbed between the two.", "The transition across r²SCAN's least direct gap, at a point near k = (0.3, 0.07, 0.07), is forbidden or nearly so: its Kane energy 2|p|²/m is under 0.01 eV. No transition at that point up to 3.0 eV higher has a mean Kane energy of 1 eV. But absorption is strong just above that gap, so the transition across the least direct gap doesn't describe the edge.", "The polarisations' onsets lie close together: their spread, from where one reaches 1 per μm to where all do, is 0.01 eV.", "Up to 12 eV, the mean ε₂, smoothed, has 5 peaks, of which the lowest in energy and the most prominent are 0.45 at 5.1 eV, 0.35 at 6.9 eV, 5.4 at 9.9 eV and 4.8 at 11.1 eV.", "The shift exceeds the gap that it corrects, so the strength of the absorption near the edge is uncertain. Where that absorption is strong, the index is uncertain too, even at long wavelengths. In a magnet one shift for all transitions is crude, and those within an ion's own shell, which colour many such crystals, are missing. Its magnetic order, with its orbitals, has less symmetry than the given structure, and so adds to any difference between polarisations. Domains, or warmth, would average that part out. r²SCAN misplaces the f levels of Yb, so the transitions from or to them are unreliable.", "The order of its spins splits polarisations that the given structure makes alike, so the spread of the onsets is unsure, and the birefringence may owe something to that order.", "The remaining notes are on the crystal's structure and ground state.", "A distortion to a lower symmetry strains the crystal by up to 0.2%, which is averaged out in the structure that is given."]}, "run_times": {"this_property": ["HSE06 single point with band energies (10 atoms, 4×4×4 k-mesh, bands at 2 k-points, spin-polarised): 2.0 min on 16 vCPUs (AMD EPYC).", "r²SCAN single point with independent-particle optics, 2 runs (10 atoms, 7×7×7 k-mesh, spin-polarised): 66 s (1 k-point for the optics, 34 empty bands) and 9.7 min (52 empty bands) on 4 vCPUs (AMD EPYC).", "Together these used 76 vCPU-minutes."]}}